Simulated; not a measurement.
{"title": "Dissociative adsorption, on bare Si(100), with buckled dimers (p(2×2)): SiH₃(NiPr₂) dissociates at its bond to NiPr₂", "sort": "dissociative adsorption", "process": "Steps of this sort occur in chemical vapour and atomic layer deposition. These molecules and this surface are one of many combinations that were calculated for comparison, and need not be a working process.", "equation": "SiH₃(NiPr₂) → SiH₃* + NiPr₂*", "notation": "A star marks what is bound to the surface. NiPr₂ is diisopropylamido.", "surface": "bare Si(100), with buckled dimers (p(2×2))", "molecules": ["SiH₃(NiPr₂), (diisopropylamino)silane (DIPAS)"], "series": [{"series": "on several surfaces: SiH₃(NiPr₂) dissociates at its bond to NiPr₂", "what_changes": "the surface", "here": "bare Si(100), with buckled dimers (p(2×2))"}, {"series": "on bare Si(100), with buckled dimers (p(2×2)): SiH₃L dissociates at its bond to L", "what_changes": "the ligand L", "here": "NiPr₂"}], "method": {"slab": "The slab was cut from the bulk crystal, with 7 atomic layers and an H-capped back. The lowest 2 layers and their H are held. The cell has r²SCAN+rVV10's own lattice constants. The p(2×2) buckling stands in for the real face's closely related c(4×2). For this record DFT relaxed all but the 32 held atoms of the slab's 72 (Si₅₆H₁₆), in a periodic cell of 10.87 by 10.87 Å at 90° (1.18 nm²) that is 27.5 Å high. Any DFT that went into making the slab beforehand, as for its lattice constants, was done in our DFT code, another plane-wave PAW code.", "dft": "Plane-wave PAW DFT in VASP 6.6.1, with a cutoff of 500 eV, a 2×2 mesh of k-points shifted from Γ by 0.5 and 0.5 of a step, Gaussian smearing of 0.01 eV and a dipole correction. Each gas is one molecule in a box, at the same cutoff. The PAW datasets are VASP's C_GW_new, H_GW, N_GW_new and Si, whose projectors are applied in real space on slabs. Structures were converged on r²SCAN+rVV10's own forces, to 0.03 eV/Å unless a doubt says otherwise, by our optimiser, in which a learned potential only chooses the next point. Each energy is then a single point from a fresh start, with its total moment held at a whole number. Where a closed shell on a slab had orbitals that polarise easily, or a narrow gap, a start with opposed moments was tried too, and a triplet if that won, if the gap was narrow or, in r²SCAN+rVV10, if one atom had filled and empty levels close together. A molecule with a small gap was tried at other total moments. Other methods began from r²SCAN+rVV10's moments, and on a slab kept an open shell's total. The lowest state is given, and that search can miss a lower one. The values in HSE06-D3(BJ), rev-vdW-DF2 and RPBE are such single points on r²SCAN+rVV10's structures, and not those methods' own minima or saddles. RPBE has no dispersion term, so can put a state that dispersion binds, as it does a large adsorbed molecule, far too high. Short launches in RPBE start each run, seed its spins, and print the charges of r²SCAN+rVV10's orbitals, which they then hold still. Their energies and forces, of which VASP can warn, aren't used.", "search": "Paths were searched with the potential PET-MAD (PET-MAD-S 1.6, learned from r²SCAN without spin), with D3(BJ) added. From 4 choices of reacting atoms it relaxed 244 poses with the bonds half made, tried to climb from 40 of them to saddles, and drove the bonds from 20 other starts, and found 28 paths, repeats included. The choices were of these sorts: with the molecule's Si brought to a Si atom bonded to three Si, and its N to a Si atom bonded to three Si, across the bond between those; with the molecule's Si brought to a Si atom bonded to three Si, and its N to a Si atom bonded to three Si. A second learned potential made 160 further searches for saddles and relaxed 200 poses of the adsorbed gas. The path that is given began as the second potential's proposal. 9 of the lowest paths were then tried in DFT. The record gives one that runs downhill from the gas if there is one, and otherwise the lowest, preferring those without side reactions. Each saddle has a negative curvature in DFT, and was followed down on both sides. A lower path, or another reaction altogether, may exist. Any barrier between the gas and the path's start wasn't searched for in DFT.", "zero_point_terms": "They are harmonic, from the vibrations of 16 atoms at and around the reacting bonds, with all the others held. Each is for r²SCAN+rVV10's own states, and needn't suit a method whose value is between others. None is given for a value whose free molecule isn't wholly among those atoms. DFT's are from central differences of 0.03 Å, which soften the turning of an X–H, so that a free H₂'s or HF's reads up to about 200i cm⁻¹. "}, "known_errors": ["This sort of step missed our check against measurements. Against 2 measured activation energies of water's and methanol's sticking on Si(001), with zero-point terms added, r²SCAN+rVV10 was off by 0.45 eV on average (123% of their mean size), and too low in each. On the same structures the error was 0.27 eV (74%) in HSE06-D3(BJ), 0.33 eV (92%) in rev-vdW-DF2, 0.15 eV (40%) in RPBE. An apparent activation energy of sticking is only a rough measure of the saddle's energy from the gas. No precursor was checked. These checks, and any counts of repeated searches, are from calculations in our DFT code, another code. On our DFT code's structures for 81 cases, VASP's barriers and energies differed from that code's by a mean 0.016 eV in r²SCAN+rVV10 (1.4% of their mean size), by 0.009 eV or less in HSE06-D3(BJ) and RPBE (under 1%), and by 0.031 eV in rev-vdW-DF2 (3%). In the 38 quickest of 64 cases that were repeated whole, r²SCAN+rVV10's values differed by a median 0.013 eV (1%). But three of those searches ended with another path or site, and had values up to fourfold, or 1.5 eV, apart.", "In 97 random steps of this kind, searched with one potential, a second search with twice the tries found a path more than 0.1 eV lower, or one with no barrier, in 16, where barriers averaged 0.9 eV. Three slower ones hadn't ended, and neither search can find a mechanism that wasn't among its routes.", "In our DFT code, a finer k-mesh moved barriers and reaction energies by under 0.01 eV on average (under 1%), and by 0.17 eV at most.", "Energies are electronic ones, extrapolated to no smearing, with no zero-point, thermal or entropy terms and no spin–orbit coupling. They hold for this slab and coverage, and the slab's size wasn't varied for this case."], "doubts": ["Some of these results are doubtful; see the notes after them."], "reacting_bonds": {"site_and_mechanism": "with the molecule's Si brought to a Si atom bonded to three Si, and its N to a Si atom bonded to three Si", "bonds_to_form": ["Si73–Si50", "N80–Si49"], "bonds_to_break": ["Si73–N80"]}, "outcome": "One saddle was found on the path.", "values": [{"quantity": "barrier", "definition": "The energy of the saddle less that of the adsorbed complex. The path itself starts 0.23 eV above the latter, and no barrier between those two was calculated.", "eV": {"r²SCAN+rVV10": 0.27, "HSE06-D3(BJ)": 0.37, "rev-vdW-DF2": 0.3, "RPBE": 0.26}, "agreement": "The slab's 3 methods with dispersion span 0.10 eV, or 37% of r²SCAN+rVV10's value.", "zero_point_term_to_add_eV": {"r²SCAN+rVV10": -0.01}}, {"quantity": "saddle's energy from the gas", "definition": "The energy of the saddle less that of the reactants apart. It's negative where the saddle lies below the gas's level.", "eV": {"r²SCAN+rVV10": -1.01, "HSE06-D3(BJ)": -1.15, "rev-vdW-DF2": -0.94, "RPBE": 0.7}, "agreement": "The slab's 3 methods with dispersion agree on the sign, and span 0.21 eV, or 21% of r²SCAN+rVV10's value. RPBE, without dispersion, has the opposite sign to r²SCAN+rVV10."}, {"quantity": "reverse barrier", "definition": "The energy of the saddle less that of the path's end.", "eV": {"r²SCAN+rVV10": 1.33, "HSE06-D3(BJ)": 1.32, "rev-vdW-DF2": 1.06, "RPBE": 1.44}, "agreement": "The slab's 3 methods with dispersion span 0.27 eV, or 20% of r²SCAN+rVV10's value.", "zero_point_term_to_add_eV": {"r²SCAN+rVV10": 0.01}}, {"quantity": "largest rise", "definition": "Each method's own largest rise from one state to a later one, between the reactants and the products, among the states that it calculated. In r²SCAN+rVV10 it's from the adsorbed complex to the saddle.", "eV": {"r²SCAN+rVV10": 0.27, "HSE06-D3(BJ)": 0.37, "rev-vdW-DF2": 0.3, "RPBE": 0.7}, "agreement": "The slab's 3 methods with dispersion span 0.10 eV, or 37% of r²SCAN+rVV10's value.", "zero_point_term_to_add_eV": {"r²SCAN+rVV10": -0.01}}, {"quantity": "adsorption energy", "definition": "The energy of the adsorbed complex less that of the reactants apart. It's negative where the gas binds, before it reacts. Only places near the reacting sites were searched.", "eV": {"r²SCAN+rVV10": -1.28, "HSE06-D3(BJ)": -1.52, "rev-vdW-DF2": -1.24, "RPBE": 0.44}, "agreement": "The slab's 3 methods with dispersion agree on the sign, and span 0.28 eV, or 22% of r²SCAN+rVV10's value. RPBE, without dispersion, has the opposite sign to r²SCAN+rVV10."}, {"quantity": "reaction energy", "definition": "The energy of the path's end less that of the reactants apart. It's negative where the step releases energy. The product is the minimum in which this path ends, and may not be the lowest.", "eV": {"r²SCAN+rVV10": -2.33, "HSE06-D3(BJ)": -2.47, "rev-vdW-DF2": -2.0, "RPBE": -0.74}, "agreement": "The slab's 3 methods with dispersion agree on the sign, and span 0.47 eV, or 20% of r²SCAN+rVV10's value. RPBE, without dispersion, has the same sign as r²SCAN+rVV10."}, {"quantity": "reaction energy to the lowest product found", "definition": "The same equation's energy, to the lowest product of a separate search over sites and conformers, which a learned potential proposed and DFT relaxed. No path to that product was calculated. This case's series take this value. Its route or site, before it relaxed: with the molecule's Si brought to a Si atom bonded to three Si, and its N to a Si atom bonded to three Si, across the bond between those. In it Si49 is bonded to Si73, Si48, Si41 and Si52; Si52 is bonded to N80, Si43, Si44 and Si49; Si73 is bonded to H75, H76, H74 and Si49; N80 is bonded to C81, C78 and Si52.", "eV": {"r²SCAN+rVV10": -2.69, "HSE06-D3(BJ)": -2.86, "rev-vdW-DF2": -2.53, "RPBE": -1.15}, "agreement": "The slab's 3 methods with dispersion agree on the sign, and span 0.33 eV, or 12% of r²SCAN+rVV10's value. RPBE, without dispersion, has the same sign as r²SCAN+rVV10."}], "rate_constants": {"about": "log₁₀ of rates in s⁻¹ over one saddle at one site, by harmonic transition-state theory. Each takes its method's energies, and r²SCAN+rVV10's quantum vibrations of the atoms that the zero-point terms cover, with those under 50 cm⁻¹ raised to that. The spread is that of the methods with dispersion. It isn't the whole error, since tunnelling, other paths, anharmonic motion and the other atoms' entropy are left out. None is given where a barrier is too low for the theory, or from a molecule that the method binds by under 3kT. They haven't been checked against measurements, and aren't rates of growth or etching.", "tables": [{"of": "From the adsorbed complex over the saddle. The molecule can desorb instead, so this doesn't rank gases by how readily they react.", "rates": [{"celsius": 100, "log10_per_second": {"r²SCAN+rVV10": 8.8, "HSE06-D3(BJ)": 7.5, "rev-vdW-DF2": 8.5, "RPBE": null}, "spread_in_decades": 1.3}, {"celsius": 200, "log10_per_second": {"r²SCAN+rVV10": 9.6, "HSE06-D3(BJ)": 8.5, "rev-vdW-DF2": 9.3, "RPBE": null}, "spread_in_decades": 1.1}, {"celsius": 300, "log10_per_second": {"r²SCAN+rVV10": 10.1, "HSE06-D3(BJ)": 9.2, "rev-vdW-DF2": 9.8, "RPBE": null}, "spread_in_decades": 0.9}, {"celsius": 400, "log10_per_second": {"r²SCAN+rVV10": 10.4, "HSE06-D3(BJ)": 9.7, "rev-vdW-DF2": 10.2, "RPBE": null}, "spread_in_decades": 0.7}]}, {"of": "Backwards from the path's end over the saddle.", "rates": [{"celsius": 100, "log10_per_second": {"r²SCAN+rVV10": -6.3, "HSE06-D3(BJ)": -6.3, "rev-vdW-DF2": -2.7, "RPBE": -7.8}, "spread_in_decades": 3.6}, {"celsius": 200, "log10_per_second": {"r²SCAN+rVV10": -2.6, "HSE06-D3(BJ)": -2.5, "rev-vdW-DF2": 0.3, "RPBE": -3.7}, "spread_in_decades": 2.9}, {"celsius": 300, "log10_per_second": {"r²SCAN+rVV10": -0.1, "HSE06-D3(BJ)": -0.1, "rev-vdW-DF2": 2.3, "RPBE": -1.1}, "spread_in_decades": 2.4}, {"celsius": 400, "log10_per_second": {"r²SCAN+rVV10": 1.6, "HSE06-D3(BJ)": 1.7, "rev-vdW-DF2": 3.6, "RPBE": 0.8}, "spread_in_decades": 2.0}]}]}, "notes": ["HSE06-D3(BJ)'s exact exchange is on VASP's coarser grid (PRECFOCK = Fast). "], "states": {"about": "All of these are r²SCAN+rVV10's, unless a key names another method. An atom's number is its place in the cell, and a bonded neighbour is any atom within about 1.3 times the sum of the covalent radii, which at a saddle can be a mere contact. Energies count from the surface before the step, with any arriving gas far away. An imaginary wavenumber is from DFT's curvature along a direction that the optimiser's model gave, so its size is roughly a lower limit. Stiff vibrations are the harmonic ones above 1300 cm⁻¹, of the atoms around the reacting bonds alone. An atom's moment is that within its Voronoi cell. A slab's gap and edges are those of the whole thin slab at its k-points, surface states and underside included, so they aren't the material's own. Those points omit Γ, so they can overstate even the slab's gap, and serve only to compare states. Where a molecule has no bound empty level, its LUMO is a state of its box. The dipole is the whole cell's, and is positive where its positive end is on top. Bader's charges are left out where their basins were doubtful, and on a slab with covalent bonds between like atoms, where their signs can mislead. Hirshfeld's are on another scale, and are usually several times smaller. ", "in_order": [{"state": "the surface before the step", "is": "a minimum", "bonded_neighbours_Å": {"Si49": "Si48 2.33, Si41 2.33, Si52 2.34", "Si50": "Si53 2.34, Si42 2.38, Si41 2.38"}, "hirshfeld_charges_e": {"Si49": 0.1, "Si50": -0.08}, "gap_eV": {"r²SCAN+rVV10": 0.44, "HSE06-D3(BJ)": 0.8}, "band_edges_from_the_vacuum_eV": {"r²SCAN+rVV10": {"highest_filled": -5.35, "lowest_empty": -4.9}, "HSE06-D3(BJ)": {"highest_filled": -5.5, "lowest_empty": -4.7}}, "dipole_e_Å": -0.22}, {"state": "the arriving gas", "is": "a molecule of SiC₆H₁₇N", "lengths_Å": {"Si73–N80": 1.72}, "stiff_vibrations_per_cm": [1367, 1401, 2144, 2209, 2221, 2992, 3025], "bonded_neighbours_Å": {"Si73": "H75 1.48, H76 1.48, H74 1.49, N80 1.72", "N80": "C78 1.47, C81 1.47, Si73 1.72"}, "hirshfeld_charges_e": {"Si73": 0.33, "N80": -0.18}, "homo_lumo_gap_eV": {"r²SCAN+rVV10": 4.94, "HSE06-D3(BJ)": 5.33}}, {"state": "the adsorbed complex", "is": "a minimum off the path, the lowest that was found with the gas whole, which may lie at another site", "energy_eV": -1.28, "lengths_Å": {"Si73–N80": 1.88, "N80–Si53": 2.0, "Si73–Si53": 3.0}, "stiff_vibrations_per_cm": [1363, 1405, 2234, 2270, 2286, 2947, 2977], "bonded_neighbours_Å": {"Si53": "N80 2.00, Si45 2.40, Si44 2.41, Si50 2.45", "Si73": "H74 1.47, H75 1.47, H76 1.47, N80 1.88", "N80": "C78 1.54, C81 1.54, Si73 1.88, Si53 2.00"}, "hirshfeld_charges_e": {"Si53": 0.13, "Si73": 0.28, "N80": -0.1}, "gap_eV": {"r²SCAN+rVV10": 0.5, "HSE06-D3(BJ)": 0.83}, "dipole_e_Å": 0.64, "other_bonds_since_the_reactants": "Si53–N80 formed"}, {"state": "the path's start", "is": "a minimum", "energy_eV": -1.05, "lengths_Å": {"Si73–Si50": 2.44, "N80–Si49": 1.94, "Si73–N80": 2.04}}, {"state": "the saddle", "is": "a saddle", "energy_eV": -1.01, "lengths_Å": {"Si73–Si50": 2.36, "N80–Si49": 1.86, "Si73–N80": 2.34}, "angles_deg": {"N80–Si73–Si50": 127, "Si73–N80–Si49": 93}, "stiff_vibrations_per_cm": [1369, 1410, 1988, 2100, 2170, 2946, 2977], "bonded_neighbours_Å": {"Si49": "N80 1.86, Si48 2.40, Si41 2.41, Si52 2.46", "Si50": "Si42 2.34, Si53 2.36, Si73 2.36, Si41 2.40", "Si73": "H74 1.49, H75 1.49, H76 1.51, N80 2.34, Si50 2.36", "N80": "C78 1.50, C81 1.50, Si49 1.86, Si73 2.34"}, "hirshfeld_charges_e": {"Si49": 0.14, "Si50": -0.02, "Si73": 0.2, "N80": -0.12}, "gap_eV": {"r²SCAN+rVV10": 0.4, "HSE06-D3(BJ)": 0.76}, "dipole_e_Å": 0.26}, {"state": "the path's end", "is": "a minimum", "energy_eV": -2.33, "lengths_Å": {"Si73–Si50": 2.34, "N80–Si49": 1.73, "Si73–N80": 4.48}, "stiff_vibrations_per_cm": [1363, 1415, 2181, 2191, 2228, 2901, 2938], "bonded_neighbours_Å": {"Si49": "N80 1.73, Si41 2.38, Si48 2.38, Si52 2.40", "Si50": "Si73 2.34, Si42 2.36, Si41 2.36, Si53 2.39", "Si73": "H76 1.48, H75 1.49, H74 1.49, Si50 2.34", "N80": "C78 1.48, C81 1.48, Si49 1.73"}, "hirshfeld_charges_e": {"Si49": 0.15, "Si50": 0.01, "Si73": 0.2, "N80": -0.17}, "moments_muB": {"cell": 0.0, "Si53": 0.6, "Si52": -0.55}, "gap_eV": {"r²SCAN+rVV10": 0.55, "HSE06-D3(BJ)": 0.89}, "dipole_e_Å": 0.18}]}, "structures": {"about": "Positions in Å of the reacting groups and the atoms that hold them, with the vacuum along +z. The slab is periodic in its plane, so two bonded atoms may be printed a cell apart. The minima and saddles are r²SCAN+rVV10's.", "the path's start": "Si41 4.18 6.70 13.73; Si42 6.79 9.47 13.69; Si48 1.45 3.99 13.84; Si49 3.29 4.91 15.07; Si50 5.97 7.70 15.00; Si52 5.04 3.19 15.24; Si53 7.57 6.05 14.45; Si73 4.48 6.94 16.77; H74 4.79 7.33 18.17; H75 3.48 7.93 16.25; H76 5.32 5.70 16.52; C77 2.63 3.20 17.74; C78 3.30 4.56 17.92; C79 3.11 5.04 19.35; N80 2.96 5.58 16.85; C81 1.63 6.32 16.97; C82 0.40 5.43 17.07; C83 1.57 7.36 18.09; H84 1.57 3.22 17.98; H85 2.75 2.81 16.73; H86 3.12 2.48 18.41; H87 4.38 4.40 17.76; H88 3.53 6.03 19.52; H89 3.64 4.34 20.01; H90 2.06 5.03 19.64; H91 1.57 6.87 16.02; H92 0.32 4.97 18.06; H93 0.37 4.65 16.32; H94 -0.48 6.07 16.94; H95 2.50 7.92 18.22; H96 0.79 8.08 17.81; H97 1.29 6.92 19.05", "the saddle": "Si41 4.17 6.69 13.74; Si42 6.82 9.49 13.68; Si48 1.47 4.00 13.84; Si49 3.28 4.92 15.12; Si50 5.99 7.70 14.94; Si52 5.04 3.20 15.23; Si53 7.60 6.04 14.45; Si73 4.66 7.09 16.79; H74 4.97 7.58 18.16; H75 3.51 7.91 16.30; H76 5.35 5.76 16.69; C77 2.64 3.16 17.80; C78 3.31 4.53 17.91; C79 3.19 5.05 19.33; N80 2.93 5.52 16.85; C81 1.64 6.28 16.98; C82 0.37 5.43 17.07; C83 1.59 7.32 18.10; H84 1.57 3.20 18.02; H85 2.76 2.73 16.80; H86 3.11 2.47 18.51; H87 4.38 4.36 17.72; H88 3.62 6.04 19.46; H89 3.73 4.36 19.99; H90 2.15 5.08 19.67; H91 1.58 6.84 16.03; H92 0.29 4.94 18.05; H93 0.31 4.66 16.30; H94 -0.49 6.09 16.96; H95 2.53 7.85 18.25; H96 0.84 8.07 17.82; H97 1.28 6.88 19.05", "the path's end": "Si41 4.12 6.71 13.79; Si42 6.83 9.41 13.66; Si48 1.42 3.97 13.79; Si49 3.22 4.90 15.05; Si50 5.96 7.64 14.95; Si52 4.93 3.23 14.88; Si53 7.67 5.96 14.85; Si73 5.85 8.60 17.07; H74 7.21 9.14 17.33; H75 4.89 9.74 17.09; H76 5.50 7.66 18.16; C77 2.78 3.15 18.06; C78 3.48 4.49 17.80; C79 3.65 5.26 19.11; N80 2.87 5.27 16.70; C81 1.75 6.21 16.89; C82 0.54 5.63 17.61; C83 2.18 7.56 17.47; H84 1.76 3.29 18.42; H85 2.72 2.56 17.14; H86 3.33 2.57 18.80; H87 4.49 4.25 17.45; H88 4.21 6.18 18.96; H89 4.21 4.63 19.81; H90 2.70 5.49 19.58; H91 1.41 6.44 15.87; H92 0.74 5.44 18.67; H93 0.22 4.69 17.15; H94 -0.29 6.34 17.55; H95 3.02 7.96 16.91; H96 1.35 8.26 17.39; H97 2.46 7.49 18.53"}, "notes_on_the_results": {"doubts": ["A lower electronic state turned up at the path's end, and was relaxed there. The path itself was followed in a higher one."]}, "run_times": ["search for the step's paths with the learned potential PET-MAD and D3(BJ) (97 atoms): 5,076 s on 16 vCPUs (AMD EPYC).", "first guesses at the step's saddles with the learned potential PET-MAD and D3(BJ) (97 atoms): 338 s on 16 vCPUs (AMD EPYC).", "searches for saddles and their ends with a learned potential, and not DFT, 3 runs (97 atoms): 20 to 528 s each on one shared H100.", "turning groups about their bonds, with no energies: 5 s on 4 vCPUs (AMD EPYC).", "relaxations with a learned potential, and not DFT, 2 runs (97 atoms): 38 to 61 s each on one shared H100.", "checks of the proposed structures with the learned potential PET-MAD and D3(BJ), 2 runs (97 atoms): 34 to 212 s each on 8 vCPUs (AMD EPYC, Intel Xeon).", "r²SCAN+rVV10 relaxation in VASP, with the learned potential PET-MAD choosing the steps, 10 runs (72 to 97 atoms): 383 to 1,584 s each on 32 vCPUs (AMD EPYC).", "r²SCAN+rVV10 single point in VASP, after a rough start in RPBE, 13 runs (72 to 97 atoms): 548 to 3,333 s each on 32 vCPUs (AMD EPYC, Intel Xeon).", "r²SCAN+rVV10 relaxation of a molecule in VASP, with the learned potential PET-MAD choosing the steps (25 atoms): 618 s on 8 vCPUs (Intel Xeon).", "r²SCAN+rVV10 single point of a molecule in VASP, after a rough start in RPBE (25 atoms): 354 s on 8 vCPUs (AMD EPYC).", "r²SCAN+rVV10 search for saddles and their ends in VASP, with the learned potential PET-MAD choosing the steps (97 atoms): 11,903 s on 32 vCPUs (AMD EPYC).", "search for the lowest product with the learned potential PET-MAD and D3(BJ) (97 atoms): 373 s on 16 vCPUs (AMD EPYC).", "rev-vdW-DF2 single point in VASP, after a rough start in RPBE, 4 runs (72 to 97 atoms): 607 to 1,484 s each on 16 vCPUs (AMD EPYC, Intel Xeon).", "RPBE single point in VASP, after a rough start in RPBE, 4 runs (72 to 97 atoms): 406 to 684 s each on 16 vCPUs (AMD EPYC, Intel Xeon).", "HSE06-D3(BJ) single point in VASP, after a rough start in RPBE, 5 runs (72 to 97 atoms): 972 to 1,605 s each on 32 vCPUs (AMD EPYC, Intel Xeon).", "rev-vdW-DF2 single point of a molecule in VASP, after a rough start in RPBE (25 atoms): 179 s on 8 vCPUs (AMD EPYC).", "RPBE single point of a molecule in VASP, after a rough start in RPBE (25 atoms): 101 s on 8 vCPUs (AMD EPYC).", "HSE06-D3(BJ) single point of a molecule in VASP, after a rough start in RPBE (25 atoms): 85 s on 8 vCPUs (AMD EPYC).", "rev-vdW-DF2 single point in VASP, after a rough start in RPBE (97 atoms): 286 s on 32 vCPUs (AMD EPYC).", "RPBE single point in VASP, after a rough start in RPBE (97 atoms): 365 s on 32 vCPUs (Intel Xeon).", "r²SCAN+rVV10 force constants by finite differences in VASP, 4 runs (72 to 97 atoms): 3,826 to 17,732 s each on 32 vCPUs (AMD EPYC).", "r²SCAN+rVV10 force constants by finite differences in VASP (25 atoms): 5,791 s on 8 vCPUs (AMD EPYC)."]}